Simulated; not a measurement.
{"formula": "Zn2(BO3)(OH)", "space_group": "P2_1", "property": "band gap under pressure", "method": {"name": "r²SCAN, from cells of slightly less and more volume with the shape and atoms relaxed, at 0 K", "program": "dft", "known_error": "In our tests of r²SCAN on nine mostly stiff crystals without moments, the gap's dE/d ln V was on average 1.0 eV from the measured one and its dE/dP 7 meV per GPa, though a soft crystal's error per GPa can be many times that."}, "notes": ["The remaining notes are on the crystal's structure and ground state.", "The gap in r²SCAN is typically 20 to 30% too narrow, by our tests."], "structure": {"cell": {"a": 5.668, "b": 4.922, "c": 6.808, "beta": 98.31}, "sites": [["Zn", "2a", 0.0572, 0, 0.1454], ["Zn", "2a", 0.4273, 0.5171, 0.6277], ["H", "2a", 0.0208, 0.6783, 0.5345], ["B", "2a", 0.3268, 0.5021, 0.2078], ["O", "2a", 0.0822, 0.5174, 0.6089], ["O", "2a", 0.1553, 0.6375, 0.0816], ["O", "2a", 0.3456, 0.2243, 0.1922], ["O", "2a", 0.4719, 0.6376, 0.3549]], "relaxed_in": "r²SCAN", "starting_structure": "a calculated one from the Open Quantum Materials Database"}, "values": {"gap_slope_with_pressure_meV_per_GPa": 58.5, "gap_slope_with_log_volume_eV": -1.14, "least_direct_gap_slope_with_log_volume_eV": -1.58, "hydrostatic_bulk_modulus_GPa": 19.5}, "ground_state": {"method": "r²SCAN", "program": "dft", "energy_above_hull_meV_per_atom": 9, "band_gap_eV": 3.58, "magnetic_order": "none"}, "notes_on_the_results": {"notes": ["With 2% less and more volume (steps of 0.02 in ln V), and the shape and atoms relaxed, the pressure changes by +0.41 and −0.37 GPa, which is a bulk modulus of 19.5 GPa. Each 1% of volume changes a by 0.23%, b by 0.08% and c by 0.79%, and the angles too.", "The r²SCAN gap changes by +24 meV when squeezed and by −22 meV when stretched, so dE/d ln V is −1.14 eV and dE/dP is 58.5 meV per GPa.", "The least direct gap changes by +32 meV when squeezed and by −31 meV when stretched, so its dE/d ln V is −1.58 eV and its dE/dP is 81.3 meV per GPa."]}, "run_times": {"this_property": ["r²SCAN relaxation in a fixed cell, 9 runs (16 atoms, 200 k-points): from 13 s (1 step) to 30 s (6 steps) on 16 vCPUs (AMD EPYC), summing to 3.6 min.", "r²SCAN single point with band energies, 3 runs (16 atoms, 48 k-points, bands at 70 k-points): 9 to 10 s each on 16 vCPUs (AMD EPYC), summing to 28 s.", "Together these used 65 vCPU-minutes."]}}